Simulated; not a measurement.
{"material": "amorphous SiO₂/largely crystalline HfO₂ with an oxide layer of 50% Pr and 50% Ti, at 3.6×10¹⁴ cations/cm²", "family": "thinner and thicker dipole layers between amorphous silica and largely crystalline hafnia", "design": {"dopant": "Pr", "codopant": "Ti", "share": 50, "cations": 4}, "added_cations_1e14_per_cm2": {"Pr": 1.81, "Ti": 1.81}, "method": "Learned potentials made this structure. NEP89 quenched the two films, and PET-MAD relaxed them, and then, with every mass set to 25 u, melted the middle of the stack at 5000 K, held it at 3200 K for 4.5 ps, cooled it to 1400 K in 9 ps and then to 100 K, and relaxed it. r²SCAN in our DFT code at 500 eV (PAW, Γ point, dipole correction) then relaxed it for up to 12 steps, towards 0.12 eV/Å. Atoms tagged 0 stayed where the potentials put them, and those tagged 2 moved as one body. The undoped stacks' and crystalline oxides' values were calculated beforehand in our DFT code, with the same PAW files. A threshold shift is the vacuum step of a blank, which is the same stack with a layer of HfO₂, less this stack's. The learned potential is poor for open 4f shells, so it melted La in place of Pr, and only the DFT relaxation tells the two apart. There Pr is trivalent, with its 4f electrons held in the core, so their levels are left out of the gap. The blank's layer has as many cations as this one. What HSE06 adds to the blank is taken from a blank with eight. No cell was tested for whether bonds still join the silica to the hafnia.", "check_against_measurements": "At this dose the method failed its check. With La, Al and Y, mean shifts from the blank were 0.165 V off, where predicting no shift gives 0.166, though the three came out in the measured order. From the stack with no layer, which wasn't the check's zero, they were 0.05 V off. The measured values were interpolated or scaled from other doses, and the other elements and quantities are unchecked at this one. No measured shift was compared for Pr. Measured with Ti alone, in other stacks: about +0.25 V for 1 nm of its oxide (Maeng et al., Applied Physics Letters 96, 082905, 2010).", "limits": "There is no silicon channel, gate metal or fixed charge, and the layer was put at the interface by hand. The potentials have no explicit long-range electrostatics. PET-MAD's energies favour large dipoles more than r²SCAN's do, so it probably exaggerates differences between layers. The slab's free faces can set its gap. The melt's height is fixed by an assumed volume for each oxide, which the added thickness mostly repeats.", "note": "This is one small glass. Its step scatters from glass to glass by 0.6 to 1.2 V, depending on the layer, so only the mean of many is a prediction. A state's shares are as our DFT code divides it among the atoms, and another division would give other shares.", "caution": "Some of these results are doubtful; see the notes after them.", "zero_of_the_shifts": "The blank only adds HfO₂ to HfO₂, which should shift nothing, yet its vacuum step lies 0.21 ± 0.05 V from that of the stack with no layer, for an unknown cause. So the zero of these shifts is unsure by about that much, and those from the blank were mostly more negative than the measured ones.", "threshold_shift_of_all_cells_V": {"mean": -0.266, "standard_error": 0.067, "cells": 128, "mean_from_the_stack_with_no_layer": -0.053}, "r2SCAN": {"vacuum_step_hafnia_less_silica_eV": -1.296, "slab_gap_eV": 3.536, "highest_filled_state_shares": {"O": 0.95, "Si": 0.01, "Hf": 0.02, "Pr": 0.02, "Ti": 0.0}, "lowest_empty_state_shares": {"O": 0.24, "Si": 0.01, "Hf": 0.05, "Pr": 0.01, "Ti": 0.69}, "threshold_shift_V": -0.214, "largest_force_left_eV_per_angstrom": 0.115, "dopants": {"Pr": {"effective_coordination_number": 5.79, "oxygen_bond_angstrom": 2.445, "share_of_its_oxygens_on_Si": 0.45, "share_of_its_oxygens_on_Hf": 0.82}, "Ti": {"effective_coordination_number": 4.54, "oxygen_bond_angstrom": 1.868, "share_of_its_oxygens_on_Si": 0.2, "share_of_its_oxygens_on_Hf": 0.8}}, "Si_O_Si_bridges": 43, "oxygens_on_one_Si": 10, "O_O_bonds": 0}, "structure_from_the_learned_potentials": {"cell_angstrom": [10.5, 10.5, 28.0], "elements": "O O O O O O Si O Si Si Si O O O O O Si Si Si O O O O O O Si Si Si O O O Si O O O O Si O O O O Si O O O O Si Si O O Si Si O O Si O O O O O Si Si Si Si O O O Si O O O Si O O Hf O O Hf O Hf O O O Hf O Hf O O O O Hf O Hf Hf Hf Hf O O O O O O Hf O O O Hf O Hf O O O O Hf O O Hf Hf O O O Hf O O Hf O Hf O O O Hf Hf O O O Hf Hf O O O O Hf O O O Pr O Ti O O O O Pr Ti O", "tags": "10111001101101000101001001100010000101111001000010001111001111100101010121112212222122111221211121121122211112112222121221122112211122122111222111111111111", "positions_angstrom": [[8.05, 2.312, 10.328], [5.072, 6.774, 6.591], [6.152, 5.115, 9.122], [8.179, 4.246, 12.033], [0.946, 8.494, 12.117], [7.881, 7.636, 6.254], [1.552, 8.604, 6.596], [9.445, 8.288, 10.438], [4.595, 5.364, 9.66], [4.148, 9.952, 6.429], [8.497, 9.488, 10.992], [3.473, 8.087, 14.871], [2.979, 3.093, 6.498], [3.527, 2.496, 12.439], [3.766, 5.393, 8.321], [9.77, 1.144, 8.686], [4.413, 2.364, 6.73], [6.892, 8.009, 13.23], [8.202, 1.289, 9.09], [5.063, 4.691, 13.008], [1.189, 4.68, 8.08], [5.832, 3.13, 6.422], [1.641, 0.614, 12.286], [2.469, 7.542, 7.461], [9.342, 5.638, 5.533], [0.155, 7.438, 11.157], [3.244, 0.933, 12.116], [9.357, 4.074, 5.98], [6.7, 7.83, 8.446], [0.802, 9.751, 7.46], [1.021, 6.694, 9.993], [0.252, 5.694, 8.941], [4.373, 0.968, 5.882], [9.897, 6.681, 7.941], [2.63, 5.498, 5.998], [7.677, 6.457, 10.66], [3.447, 0.871, 8.883], [7.284, 2.211, 13.181], [0.867, 9.954, 10.057], [4.998, 6.861, 10.246], [9.912, 6.27, 12.016], [7.42, 2.819, 6.702], [1.883, 1.278, 8.7], [3.792, 4.444, 10.689], [0.444, 3.66, 5.892], [4.423, 2.023, 8.318], [1.805, 4.212, 6.623], [0.62, 0.262, 8.699], [7.844, 6.759, 13.814], [3.784, 10.035, 8.022], [9.432, 7.019, 6.401], [6.34, 7.835, 6.868], [3.872, 0.119, 13.425], [9.68, 4.861, 9.855], [6.505, 6.672, 9.59], [1.021, 2.57, 15.323], [8.34, 2.939, 5.294], [7.462, 1.465, 7.635], [3.517, 3.393, 16.815], [3.675, 0.64, 10.539], [4.52, 3.667, 11.923], [8.836, 5.42, 11.129], [0.459, 9.279, 16.562], [3.541, 6.37, 7.046], [8.438, 3.956, 7.378], [7.825, 10.337, 9.783], [2.795, 9.296, 5.724], [7.33, 2.851, 11.696], [5.598, 9.187, 6.304], [9.553, 10.4, 11.889], [0.24, 7.899, 5.857], [0.636, 10.048, 11.649], [7.782, 3.216, 20.688], [3.803, 1.45, 19.072], [2.591, 6.771, 18.401], [6.52, 0.163, 17.397], [7.781, 10.217, 20.689], [3.943, 1.463, 21.185], [8.905, 5.018, 19.065], [1.278, 6.712, 22.28], [7.826, 1.465, 22.646], [10.31, 6.714, 20.887], [10.309, 3.213, 20.889], [7.697, 3.36, 18.518], [2.573, 4.962, 22.657], [1.278, 3.212, 22.281], [1.468, 8.808, 17.764], [7.203, 9.047, 14.502], [8.695, 1.51, 18.946], [7.825, 4.964, 22.644], [6.532, 3.211, 22.275], [3.722, 8.528, 18.968], [9.195, 4.963, 21.173], [2.581, 3.039, 18.548], [5.021, 4.828, 17.239], [8.085, 10.03, 18.542], [0.132, 1.462, 22.701], [0.068, 5.258, 15.678], [8.305, 6.026, 16.792], [5.386, 1.461, 22.706], [5.688, 5.4, 15.428], [3.87, 10.103, 16.739], [1.278, 10.211, 22.281], [0.131, 4.963, 22.703], [2.532, 6.716, 20.699], [6.372, 4.909, 18.812], [8.432, 7.616, 15.548], [8.996, 8.302, 19.09], [1.887, 4.349, 15.61], [10.308, 10.212, 20.89], [0.725, 6.328, 18.317], [8.694, 1.7, 15.435], [5.056, 10.212, 20.894], [6.532, 6.711, 22.274], [2.573, 1.465, 22.658], [5.385, 8.461, 22.706], [4.331, 6.186, 14.196], [9.196, 1.462, 21.173], [1.383, 10.111, 15.493], [2.53, 3.217, 20.698], [7.783, 6.716, 20.688], [7.391, 6.813, 18.637], [3.093, 5.944, 16.648], [2.573, 8.464, 22.655], [3.945, 8.462, 21.184], [7.436, 8.401, 17.055], [2.67, 10.341, 18.52], [5.385, 4.962, 22.706], [7.824, 8.464, 22.643], [9.073, 3.515, 17.05], [5.412, 8.886, 17.626], [10.308, 1.909, 16.678], [0.131, 8.461, 22.703], [5.056, 3.212, 20.894], [5.436, 6.879, 17.624], [6.532, 10.211, 22.275], [9.196, 8.462, 21.173], [0.934, 3.798, 17.701], [6.464, 3.271, 16.832], [6.442, 8.659, 19.258], [5.057, 6.711, 20.892], [3.943, 4.962, 21.185], [2.53, 10.218, 20.699], [3.539, 4.948, 19.009], [5.808, 2.991, 11.198], [6.775, 0.824, 15.077], [1.383, 1.298, 18.086], [3.124, 9.758, 14.975], [10.29, 8.081, 15.749], [2.644, 5.16, 14.033], [7.339, 8.873, 11.926], [9.785, 10.294, 17.11], [7.835, 4.15, 14.935], [10.11, 5.207, 17.459], [5.398, 7.511, 13.113]]}, "structure_after_r2SCAN": {"cell_angstrom": [10.5, 10.5, 28.0], "elements": "O O O O O O Si O Si Si Si O O O O O Si Si Si O O O O O O Si Si Si O O O Si O O O O Si O O O O Si O O O O Si Si O O Si Si O O Si O O O O O Si Si Si Si O O O Si O O O Si O O Hf O O Hf O Hf O O O Hf O Hf O O O O Hf O Hf Hf Hf Hf O O O O O O Hf O O O Hf O Hf O O O O Hf O O Hf Hf O O O Hf O O Hf O Hf O O O Hf Hf O O O Hf Hf O O O O Hf O O O Pr O Ti O O O O Pr Ti O", "tags": "10111001101101000101001001100010000101111001000010001111001111100101010121112212222122111221211121121122211112112222121221122112211122122111222111111111111", "positions_angstrom": [[8.029, 2.331, 10.295], [5.072, 6.774, 6.591], [6.124, 5.123, 9.165], [8.068, 4.29, 11.94], [0.929, 8.471, 12.112], [7.881, 7.636, 6.254], [1.552, 8.604, 6.596], [9.441, 8.276, 10.432], [4.568, 5.419, 9.678], [4.148, 9.952, 6.429], [8.477, 9.474, 10.958], [3.279, 8.151, 14.586], [2.979, 3.093, 6.498], [3.459, 2.528, 12.365], [3.766, 5.393, 8.321], [9.77, 1.144, 8.686], [4.413, 2.364, 6.73], [6.635, 8.057, 13.031], [8.202, 1.289, 9.09], [5.179, 4.56, 13.081], [1.189, 4.68, 8.08], [5.832, 3.13, 6.422], [1.687, 0.54, 12.298], [2.469, 7.542, 7.461], [9.342, 5.638, 5.533], [0.142, 7.42, 11.157], [3.26, 0.956, 12.05], [9.357, 4.074, 5.98], [6.7, 7.83, 8.446], [0.802, 9.751, 7.46], [1.018, 6.683, 9.996], [0.252, 5.694, 8.941], [4.373, 0.968, 5.882], [9.897, 6.681, 7.941], [2.63, 5.498, 5.998], [7.67, 6.502, 10.622], [3.447, 0.871, 8.883], [7.183, 2.291, 13.094], [0.855, 9.96, 10.062], [4.967, 6.937, 10.177], [9.886, 6.245, 11.996], [7.42, 2.819, 6.702], [1.883, 1.278, 8.7], [3.774, 4.584, 10.778], [0.444, 3.66, 5.892], [4.423, 2.023, 8.318], [1.805, 4.212, 6.623], [0.62, 0.262, 8.699], [7.665, 6.844, 13.555], [3.784, 10.035, 8.022], [9.432, 7.019, 6.401], [6.34, 7.835, 6.868], [4.016, 0.187, 13.297], [9.658, 4.862, 9.826], [6.479, 6.69, 9.58], [0.839, 2.558, 14.908], [8.34, 2.939, 5.294], [7.462, 1.465, 7.635], [3.414, 3.418, 16.426], [3.692, 0.633, 10.504], [4.504, 3.688, 11.924], [8.805, 5.445, 11.074], [0.438, 9.277, 16.213], [3.541, 6.37, 7.046], [8.438, 3.956, 7.378], [7.838, 10.338, 9.748], [2.795, 9.296, 5.724], [7.239, 2.878, 11.601], [5.598, 9.187, 6.304], [9.533, 10.358, 11.893], [0.24, 7.899, 5.857], [0.624, 10.023, 11.653], [7.769, 3.267, 20.276], [3.741, 1.502, 18.661], [2.566, 6.829, 17.969], [6.423, 0.242, 17.227], [7.769, 10.268, 20.277], [3.931, 1.514, 20.774], [8.884, 5.029, 18.634], [1.265, 6.763, 21.869], [7.813, 1.516, 22.234], [10.297, 6.765, 20.475], [10.296, 3.264, 20.477], [7.681, 3.394, 18.066], [2.56, 5.013, 22.245], [1.266, 3.263, 21.869], [1.524, 8.76, 17.323], [6.851, 9.091, 14.304], [8.737, 1.597, 18.507], [7.812, 5.015, 22.232], [6.52, 3.262, 21.863], [3.674, 8.605, 18.608], [9.183, 5.014, 20.761], [2.474, 3.077, 18.157], [4.948, 4.853, 16.928], [8.088, 10.079, 18.17], [0.119, 1.513, 22.29], [0.104, 5.345, 15.274], [8.283, 6.146, 16.389], [5.373, 1.512, 22.295], [5.634, 5.647, 15.227], [3.863, 10.191, 16.39], [1.266, 10.262, 21.87], [0.119, 5.014, 22.291], [2.519, 6.767, 20.288], [6.358, 4.928, 18.416], [8.337, 7.772, 15.221], [8.975, 8.321, 18.699], [1.785, 4.255, 15.197], [10.295, 10.263, 20.478], [0.734, 6.314, 17.889], [8.584, 1.309, 15.316], [5.044, 10.263, 20.482], [6.52, 6.762, 21.863], [2.56, 1.516, 22.246], [5.372, 8.512, 22.294], [4.113, 6.267, 14.082], [9.183, 1.514, 20.762], [1.315, 10.223, 15.201], [2.518, 3.268, 20.286], [7.77, 6.767, 20.276], [7.35, 6.853, 18.268], [3.104, 5.986, 16.179], [2.56, 8.516, 22.243], [3.932, 8.513, 20.772], [7.38, 8.505, 16.751], [2.607, 10.407, 18.147], [5.373, 5.013, 22.294], [7.812, 8.515, 22.231], [8.958, 3.581, 16.509], [5.372, 8.94, 17.371], [10.164, 1.877, 16.327], [0.118, 8.512, 22.291], [5.044, 3.263, 20.482], [5.348, 6.936, 17.357], [6.52, 10.262, 21.864], [9.183, 8.513, 20.761], [0.835, 3.798, 17.28], [6.33, 3.28, 16.416], [6.431, 8.66, 18.962], [5.044, 6.762, 20.48], [3.931, 5.013, 20.773], [2.518, 10.269, 20.287], [3.492, 4.983, 18.592], [5.72, 2.984, 11.082], [6.491, 0.942, 14.945], [1.314, 1.34, 17.732], [3.054, 9.839, 14.72], [10.224, 8.162, 15.323], [2.622, 5.075, 13.635], [7.211, 8.898, 11.764], [9.835, 10.233, 16.922], [7.458, 4.423, 14.482], [10.06, 5.244, 16.996], [5.182, 7.471, 12.856]]}, "notes_on_the_results": {"known_limit": "Where our DFT code holds a lanthanide's 4f shell in the core, it uses pslibrary's PAW files with an added f projector. That projector was set by agreement with VASP, so a repeat in VASP isn't wholly independent. "}, "run_times": ["melt and quench of 2 cells with the learned potential PET-MAD, 64 runs (155 atoms): 2,982 to 7,378 s each on 4 vCPUs (AMD EPYC, Intel Xeon).", "r²SCAN relaxation in our DFT code, 128 runs (155 atoms): 131 to 1,157 s each on 16 vCPUs (AMD EPYC, Intel Xeon).", "HSE06 single point in our DFT code, 4 runs (155 atoms): 582 to 663 s each on 16 vCPUs (AMD EPYC)."]}